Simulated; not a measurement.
{"formula": "Sr(OH)2", "space_group": "Pnma", "property": "relaxed structure and ground state", "method": {"name": "r²SCAN+D4", "program": "dft", "in_general": "The crystal is relaxed with density functional theory in a plane-wave PAW code, using r²SCAN+D4, with spin. That is r²SCAN, a meta-GGA functional, with the D4 correction for dispersion forces. DFT starts from a learned potential's guess (PET-MAD or PET-OMat) where that lies near the starting structure, and from the starting structure too where the guess goes far. A few collinear magnetic orders are tried wherever a moment survives, and the relaxation keeps the starting symmetry unless such an order lowers it. All this is at 0 K, for perfectly ordered crystals, without zero-point energy, spin–orbit coupling or a Hubbard U. D4 adds an attraction between pairs of atoms, whose strength goes by their elements, their numbers of neighbours and their estimated charges, and a term for triples. For many elements the pairs' strength can change abruptly with the number of neighbours, which put steps of up to 40 meV per atom in the energies of their measured crystals as we scaled the cells. Such steps turned up with Be, Na, Mg, K, Ca, Cr, Mn, Fe, Co, Ni, Rb, Sr, Tc, Ru, Pd, In, Sn, Cs, Ba, Eu, Re, Os, Tl and Pb, though seldom with some of them. Smaller ones, of up to about 7 meV per atom, also turned up with some of the other elements, most often Mo and W."}, "notes": ["The dispersion term of r²SCAN+D4 can change abruptly with an atom's number of neighbours. As we scaled measured crystals' cells, this put steps of up to 14 meV per atom in the energies of some with Sr. We didn't check this crystal or its elements' references for such a step. One could make its cell and energy wrong."], "values": {"volume_Å3_per_atom": 11.5, "density_g_per_cm3": 3.51, "formation_energy_eV_per_atom": -2.001, "band_gap_eV": 4.83, "least_direct_gap_eV": 4.99, "magnetic_order": "none"}, "structure": {"cell": {"a": 9.791, "b": 3.901, "c": 6.022}, "sites": [["Sr", "4c", 0.1603, 0.25, 0.1025], ["O", "4c", 0.3747, 0.25, 0.8715], ["O", "4c", 0.3936, 0.25, 0.3469], ["H", "4c", 0.4095, 0.25, 0.1876], ["H", "4c", 0.4731, 0.25, 0.8717]], "relaxed_in": "r²SCAN+D4", "starting_structure": "a calculated one from the Materials Project", "before_relaxation": {"space_group": "Pnma", "cell": {"a": 9.838, "b": 3.913, "c": 6.011}, "sites": [["Sr", "4c", 0.1595, 0.25, 0.1024], ["O", "4c", 0.3752, 0.25, 0.8731], ["O", "4c", 0.3937, 0.25, 0.3457], ["H", "4c", 0.4079, 0.25, 0.1849], ["H", "4c", 0.4735, 0.25, 0.8713]]}}, "notes_on_the_results": {"notes": ["Relaxed Sr(OH)₂: space group Pnma, 20 atoms in the primitive cell, 11.50 Å³ per atom, 3.51 g/cm³", "Neighbours: Sr has 7 O at 2.52 to 2.72 Å. O1 has 1 H at 0.96 Å and 3 Sr (1 at 2.52 and 2 at 2.56 Å). O2 has 1 H at 0.97 Å and 4 Sr (2 at 2.54, 1 at 2.63 and 1 at 2.72 Å). H1 has 1 O at 0.97 Å, and faces 1 O at 1.93 Å (O–H···O 161°). H2 has 1 O at 0.96 Å, and faces 2 O at 2.69 Å (O–H···O 119°). The shortest Sr–Sr distance is 3.90 Å.", "Formation energy: −2.001 eV per atom, from fcc Sr (space group Fm-3m, ferromagnetic in r²SCAN+D4, unlike the real metal; the moments lower it by about 8 meV per atom), O₂ molecules and H₂ molecules.", "Magnetism: no moments survive from a start with parallel spins.", "Band gap (r²SCAN+D4): 4.83 eV, indirect, from the zone-boundary point k = (0, 0, 0.5) to Γ. The least direct gap is 4.99 eV, at Γ. Here k is in the reciprocal axes of the conventional cell."]}, "run_times": {"this_calculation": ["r²SCAN+D4 single point, 2 runs (20 atoms): 7 s (40 k-points, spin-polarised) and 8 s (168 k-points) on 4 vCPUs (AMD EPYC).", "r²SCAN+D4 relaxation (20 atoms, 40 k-points, 7 steps): 9 s on 4 vCPUs (AMD EPYC).", "r²SCAN+D4 single point with band energies (20 atoms, 40 k-points, bands at 78 k-points): 5 s on 16 vCPUs (AMD EPYC).", "r²SCAN+D4 single point with band energies, 2 runs (20 atoms, 40 k-points): 5 s (bands at 7 k-points) and 6 s (bands at 15 k-points) on 4 vCPUs (AMD EPYC).", "Together these used 3.7 vCPU-minutes."]}}